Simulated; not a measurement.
{"formula": "Ca2LaRu", "space_group": "Pnma", "property": "magnetic ground state among collinear orders", "method": {"name": "r²SCAN", "program": "dft", "known_error": "On metals with no moment on V to Ni or in an f shell in our tests, it told rightly whether a magnet has a net moment or is an antiferromagnet in 4 of 7, gave moments to 7 of 18 that have no magnetic order, and made weak magnets' moments several times too large. Its competing phases and elements may have used any of our builds. Put on one zero, their energies agreed within 0.13 meV per atom in nine of ten, but about one magnetic run in fifty ended in another state."}, "notes": ["The moments are spins alone, and a site's is that within a sphere whose radius is about 0.4 of its atom's shortest bond.", "The polarisation is averaged over about 0.1 eV."], "caution": "Some of these results are doubtful; see the notes after them.", "structure": {"cell": {"a": 7.544, "b": 9.919, "c": 6.682}, "sites": [["Ca", "8d", 0.1668, 0.0716, 0.1706], ["La", "4c", 0.0668, 0.25, 0.649], ["Ru", "4c", 0.3557, 0.25, 0.511]], "relaxed_in": "r²SCAN", "starting_structure": "a calculated one from the Alexandria database"}, "values": {"magnetic_order": "ferromagnetic", "kind_of_order_is_decided_in_this_method": true, "net_moment_μB_per_formula_unit": 0.33, "magnetisation_T": 0.031, "site_moments_μB": {"Ru": 0.09}, "spin_polarisation_at_fermi_level_percent": 18, "list_of_orders": [{"order": "parallel spins", "energy_meV_per_magnetic_atom": -11.9}, {"order": "no moments", "energy_meV_per_magnetic_atom": 0}]}, "ground_state": {"method": "r²SCAN", "program": "dft", "energy_above_hull_meV_per_atom": 0}, "notes_on_the_results": {"notes": ["By their coarse meshes of k-points, the list's energies can be several meV off.", "DFT often gives a metal weak moments that the real one lacks, so this one's may not be real.", "This is the lowest state found from eight collinear starts. The list's distances and energies, per Ru, are from rougher runs with fewer k-points, on the structure relaxed from parallel spins. With the full k-points, and relaxed only where that promised a gain, the best other state lies 11.3 meV per Ru higher. Most of the moment lies outside the spheres of the atoms that count as magnetic, so these energies aren't couplings between those atoms' spins."]}}